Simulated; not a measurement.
{"formula": "NbVP", "space_group": "Pnma", "property": "dilute substitutional solute", "of": {"solute": "O", "on_the_site_of": "P"}, "method": {"name": "r²SCAN supercell, relaxed in a fixed cell and corrected for its strain", "program": "dft", "known_error": "In pure non-magnetic metals, plain r²SCAN missed 22 measured heats of solution by 0.13 eV on average and up to 0.5, 32 changes of volume by 0.6 Å³ and up to 3.8, with transition metals' the worst, and 18 bindings with a vacancy by 0.07 eV and up to 0.2, and all three heats at saturation were 0.3 to 0.7 eV too high; no compound was checked."}, "notes": ["One atom of O took the place of one of P in a supercell of 48 atoms that repeats every 9.3 Å, and the atoms were relaxed in the fixed cell."], "values": {"replaces": "P", "heat_of_solution_from_its_element_eV": -2.08, "chemical_potential_of_the_replaced_atom_for_that_heat_from_its_element_eV": -2.75, "heat_of_solution_at_saturation_eV": 2.3, "change_of_volume_Å3_per_solute_atom": -2.5}, "structure": {"cell": {"a": 6.39, "b": 3.403, "c": 7.693}, "sites": [["Nb", "4c", 0.039, 0.25, 0.1679], ["V", "4c", 0.1361, 0.25, 0.5573], ["P", "4c", 0.2604, 0.25, 0.8605]], "relaxed_in": "r²SCAN", "starting_structure": "a calculated one from the Materials Project"}, "ground_state": {"method": "r²SCAN", "program": "dft", "energy_above_hull_meV_per_atom": 0, "magnetic_order": "none"}, "notes_on_the_results": {"notes": ["Its heat of solution on P is −2.08 eV, counted from O₂ molecules, so dissolving it gives off heat. That is for the growth of the host that favours the solute most, with a chemical potential, counted from the element at 0 K, of −2.75 eV for P, in equilibrium with solid NbV₂P from Alexandria and solid Nb₃P from the Materials Project. At saturation the heat on P is 2.30 eV, with chemical potentials, counted from the elements at 0 K, of −4.37 eV for O and −2.73 eV for P, in equilibrium with solid NbV₂P from Alexandria and solid NbO from the Materials Project. That heat depends on how stable solid NbV₂P really is, for which only a predicted structure was used. The higher the heat at saturation, the less dissolves there. The other elements' sites weren't calculated, and may be cheaper.", "Relaxing moves the nearest atoms: 4 V by between 0.23 Å inwards and 0.20 Å outwards; 5 Nb by between 0.04 Å inwards and 0.08 Å outwards. The O ends 0.79 Å off the site, and as nearest neighbours has 3 V at 1.91 to 2.04 Å and 2 Nb at 2.27 Å. By the cell's stress and the host's bulk modulus, each atom of O would shrink the crystal by 2.5 Å³, or 18% of a mean atom's volume. This state has no moments, and no run started with one on the solute.", "No site between the atoms was calculated. The cell was relaxed again after the O had been pushed 0.3 Å off its place, so that no symmetry could hold it. That gained no more than 0.02 eV. A lower form may still have been missed. Zero-point motion and the entropy of vibrations are left out."]}, "run_times": {"this_property": ["Choice of a supercell: 3 s on 16 vCPUs (AMD EPYC).", "r²SCAN single point, 5 runs: from 11 s (12 atoms, 864 k-points) to 1.9 min (48 atoms, 6×6×6 k-mesh) on 16 vCPUs (AMD EPYC), summing to 3.9 min.", "r²SCAN relaxation in a fixed cell, 3 runs (48 atoms, 3×3×3 k-mesh): from 29 s (5 steps) to 65 s (8 steps) on 16 vCPUs (AMD EPYC), summing to 2.4 min.", "Together these used 1.7 vCPU-hours.", "Its runs, timed or not, include those on the perfect crystal, but not any shared ones behind its elements' energies and its competing phases."]}}